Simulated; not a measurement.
{"formula": "BaZnP2O7", "space_group": "P-1", "property": "point defect", "of": {"defect": "interstitial Ba"}, "method": {"name": "r²SCAN supercell at one k-point, searched from several starting structures in PBEsol, relaxed in VASP, given its energies by single points in our DFT code, corrected for its size, and set against HSE06's band edges", "program": "VASP 6.6.1 for the supercells' structures, with our DFT code for their energies, our DFT code for the band edges and the permittivity, and pydefect 0.10.1 for the correction", "known_error": "This sort of defect wasn't checked systematically, but donors' levels deeper than 0.1 eV were 0.4 eV from measured ones on average, and anion vacancies' 0.6 eV; formation energies were 0.5 eV off for Schottky and Frenkel pairs, nearly all in halides, and a like calculation of neutral oxygen vacancies was 0.8 eV off. All those tests but the oxygen vacancies' had VASP's energies for the supercells, and not our DFT code's. The cells weren't relaxed again in our DFT code, which would usually change the energies only slightly. A capture's relaxation and emission peak are more sensitive to that."}, "notes": ["Charges from +2 to 0 were calculated, in a supercell of 88 atoms whose images lie 10.3 Å apart. There, at one mean-value k-point, away from Γ, VASP relaxed seven defect structures with PBEsol, and then, with r²SCAN, the best at each charge that the defect held. A relaxation stops, often at its first step in the second functional, once it is predicted to gain under 4 meV more in the first or 8 meV in the second, and that gain is counted. One that runs out of steps may have up to 50 meV left. The size correction (after Kumagai and Oba) uses a static permittivity of 7.0 to 10.5 by axis.", "The remaining notes are on the crystal's structure and ground state.", "The gap in r²SCAN is typically 20 to 30% too narrow, by our tests."], "caution": "Some of these results are doubtful; see the notes after them.", "structure": {"cell": {"a": 5.311, "b": 7.357, "c": 7.595, "alpha": 102.57, "beta": 92.5, "gamma": 94.11}, "sites": [["Ba", "2i", 0.2018, 0.2765, 0.4317], ["Zn", "2i", 0.2007, 0.1119, 0.8946], ["P", "2i", 0.2972, 0.7689, 0.2855], ["P", "2i", 0.2949, 0.6887, 0.8998], ["O", "2i", 0.0677, 0.8857, 0.2974], ["O", "2i", 0.1112, 0.8447, 0.9061], ["O", "2i", 0.2153, 0.5218, 0.7534], ["O", "2i", 0.2702, 0.6275, 0.0901], ["O", "2i", 0.2951, 0.6521, 0.426], ["O", "2i", 0.4315, 0.2311, 0.1031], ["O", "2i", 0.4559, 0.1087, 0.7033]], "relaxed_in": "r²SCAN", "starting_structure": "a measured one from the Crystallography Open Database"}, "values": {"host_band_gap_eV": 6.51, "stable_charges": [2, 1, 0], "further_charges_may_be_stable": true, "transition_levels": [{"charges": "+2/+1", "above_valence_band_eV": 3.37, "below_conduction_band_eV": 3.14}, {"charges": "+1/0", "above_valence_band_eV": 4.46, "below_conduction_band_eV": 2.05}], "formation_energy_with_fermi_level_at_valence_band_top_eV": {"+2": -1.22, "+1": 2.15, "0": 6.61}, "formation_energy_with_fermi_level_in_mid_gap_eV": 5.29, "growth_for_these_energies": {"favours_the_defect": "most", "chemical_potentials_from_elements_at_0_K_eV": {"Ba": -4.74}, "in_equilibrium_with": ["solid BaZn₂(PO₄)₂ from the Materials Project", "solid Ba₂P₂O₇ from the Materials Project", "solid ZnP₂ from the Materials Project"]}, "opposite_growth": {"chemical_potentials_from_elements_at_0_K_eV": {"Ba": -7.81}, "in_equilibrium_with": ["O₂ gas at 1000 K and 1 bar", "solid ZnP₂O₆ from the Materials Project"], "adds_to_formation_energy_eV": 3.06}, "unpaired_electrons": {"+2": 0, "+1": 1, "0": 0}, "capture_of_a_carrier": {"charge_before": 1, "captures": "hole", "zero_phonon_line_eV": 3.37, "relaxation_energy_eV": 0.71, "mean_phonon_energy_meV": null, "huang_rhys_factor": null, "classical_barrier_to_nonradiative_capture_eV": null, "emission_peak_if_radiative_eV": 2.66, "emission_width_at_300_K_eV": 0.69}}, "ground_state": {"method": "r²SCAN", "program": "our DFT code", "energy_above_hull_meV_per_atom": 0, "magnetic_order": "none"}, "notes_on_the_results": {"notes": ["Aligned by the mean electrostatic potential, HSE06's valence-band top lies 0.87 eV below r²SCAN's, and its conduction-band bottom 0.40 eV above r²SCAN's, whose gap is 5.24 eV with the supercell's settings. Unless it is said below, a deep level stays put while those edges move, so its depth changes by that edge's shift.", "The formation energies and levels are from single points in our DFT code with r²SCAN, at the same k-point, on the structures that VASP relaxed: the perfect cell's and the defect's at charges of +2, +1 and 0. The elements' energies are our DFT code's too, as the chemical potentials are. The structures, the spins, the orbitals that decide which states count and the relaxation that follows a capture are VASP's. So are r²SCAN's own gap and band edges above, and the energy by which the perfect crystal traps a carrier, which therefore compares only roughly with the energies here.", "At a charge of +2, it has 8 O at 2.42 to 2.93 Å and 2 P at 2.91 to 2.94 Å, and one O atom has moved 1.1 Å away from it. At a charge of +1, with one unpaired electron and 58% of the atoms' spin on one Zn, it has 6 O at 2.51 to 2.70 Å and 1 Zn at 2.92 Å, and one Zn atom has moved 2.2 Å away from it. At a charge of 0, it has 7 O at 2.51 to 3.05 Å and 1 Zn at 2.94 Å, and one Zn atom has moved 2.6 Å away from it.", "From its element at 0 K, whatever else that would form, it costs 4.74 eV less.", "At a charge of +1 the defect can capture a hole from the valence-band top, which frees 3.37 eV. The atoms then rearrange, by 32.6 amu^½ Å in mass-weighted distance, and give 0.71 eV to phonons, so the emission peaks at 2.66 eV. Of that relaxation, 0.45 eV is the correction for the cell's size, mostly for the ions' polarisation beyond it. The motion and its forces are only those within the cell. An atom moves by 1.5 Å or more, so that distance is too long if a like site lies nearer. By the forces that set off that motion, the phonons' mean energy is 119 meV, and so the Huang–Rhys factor is 6.0. That makes the band 0.69 eV wide at half its height in the cold, and 0.69 eV at 300 K. The two states' parabolas cross 2.5 eV up, which is the classical barrier to capture without light. Any error in HSE06's gap passes into these energies. One pair of parabolas doesn't describe so long a move, so the phonons' energy, the Huang–Rhys factor and the barrier can't be trusted. The hole is taken from its band's edge, though by this method it first traps itself in this crystal, by 0.73 eV, which would lower the zero-phonon line by as much. In our tests in GaN, this method's emission peaks were 0.15 to 0.9 eV too low.", "No run was made at a negative charge, since the search stops where PBEsol shows no level of the defect's own for more electrons, so such a state isn't ruled out.", "O₂ is taken as no richer than at 1000 K and 1 bar, and all else is at 0 K. With the Fermi level less than 0.61 eV above the valence-band top its energy is below zero, so it would form until it had pushed the Fermi level back.", "Only its likeliest places were calculated, so a lower one may have been missed. At a charge of +1 and 0 it has pushed one Zn so far that it may have taken that atom's site, and left that atom as the interstitial. The two may then cost less apart. Only the nearest neighbours are listed, so longer bonds may be left out. HSE06 often makes so wide a gap too narrow, by a few tenths of an eV or, in the widest, by over 2 eV, so levels may lie further from one edge or both than is given, and one just inside the true gap may be missed. The edges' error also passes into the formation energies of charged states, and of those with a shallow or localised carrier."]}, "run_times": {"this_property": ["Our DFT code, r²SCAN single point (22 atoms, 36 k-points): 15 s on 4 vCPUs (AMD EPYC).", "Our DFT code, HSE06 single point with band energies (22 atoms, 24 k-points, bands at 1 k-point): 89 s on 16 vCPUs (AMD EPYC).", "Our DFT code, r²SCAN single point with band energies (22 atoms, 72 k-points, bands at 4 k-points): 10 s on 16 vCPUs (AMD EPYC).", "Our DFT code, r²SCAN DFPT Γ-point phonons, permittivity and Born charges with their ground state (22 atoms, 36 k-points, further k-points of its own for the field's response): 50 s on 16 vCPUs (AMD EPYC).", "pydefect, finite-size charge corrections, 11 runs: 2 to 3 s each on 4 vCPUs, summing to 25 s.", "Our DFT code, r²SCAN single point, 4 runs (1 k-point): from 83 s (89 atoms) to 3.0 min (89 atoms, spin-polarised, charged cell) on 4 vCPUs (Intel Xeon), summing to 7.6 min.", "Its runs, timed or not, include those on the perfect crystal, and any on an element, but not those behind its hull of competing phases."]}}